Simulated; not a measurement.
{"formula": "K2BaHgSb2", "space_group": "Pmc2_1", "property": "electric field gradients and quadrupole couplings", "method": {"name": "r²SCAN+rVV10", "program": "dft", "known_error": "These runs use's own PAW data, which differ from the ground state's."}, "notes": ["The gradients are for atoms at rest. Vzz is the tensor's principal value of largest size. A coupling is the size of eQVzz/h, for the isotope's tabulated quadrupole moment Q (Stone, IAEA, INDC(NDS)-0833, 2021). A site's number counts its element's sites in the structure's order.", "Spin–orbit coupling is left out, which can move the gradients at and beside Hg and Sb. In our tests it moved some heavy elements' by next to nothing, and Bi's in Bi₂Se₃ by over half.", "We haven't compared a gradient at Hg with measurement, so the known error doesn't cover it.", "The remaining notes are on the crystal's structure and ground state.", "With spin–orbit coupling a gap in r²SCAN+rVV10 is usually too narrow, so it needn't be nearer the real one than the gap without."], "caution": "Some of these results are doubtful; see the notes after them.", "values": {"sites": {"K1": {"Vzz_1e21_V_per_m2": -1.31, "asymmetry": 0.91, "isotope": "39K", "quadrupole_coupling_size_MHz": 1.91, "highest_NQR_line_MHz": 1.08}, "K2": {"Vzz_1e21_V_per_m2": 1.3, "asymmetry": 0.38, "isotope": "39K", "quadrupole_coupling_size_MHz": 1.89, "highest_NQR_line_MHz": 0.969}, "Ba": {"Vzz_1e21_V_per_m2": 5.05, "asymmetry": 0.05, "isotope": "137Ba", "quadrupole_coupling_size_MHz": 28.8, "highest_NQR_line_MHz": 14.4}, "Hg": {"Vzz_1e21_V_per_m2": 15.2, "asymmetry": 0.65, "Vzz_axis": "along c (towards a neighbouring Sb)", "isotope": "201Hg", "quadrupole_coupling_size_MHz": 142, "highest_NQR_line_MHz": 75.8}, "Sb1": {"Vzz_1e21_V_per_m2": -29.9, "asymmetry": 0.77, "isotope": "121Sb", "quadrupole_coupling_size_MHz": 392, "highest_NQR_line_MHz": 108}, "Sb2": {"Vzz_1e21_V_per_m2": -28.7, "asymmetry": 0.92, "isotope": "121Sb", "quadrupole_coupling_size_MHz": 377, "highest_NQR_line_MHz": 101}}}, "structure": {"cell": {"a": 5.013, "b": 9.794, "c": 8.574}, "sites": [["K", "2a", 0, 0.1619, 0], ["K", "2b", 0.5, 0.0753, 0.3274], ["Ba", "2a", 0, 0.454, 0.3527], ["Hg", "2b", 0.5, 0.3226, 0.6898], ["Sb", "2a", 0, 0.1776, 0.6094], ["Sb", "2b", 0.5, 0.384, 0.0684]], "relaxed_in": "r²SCAN+rVV10", "starting_structure": "a calculated one, made by putting other elements into a structure from the Materials Project or the Crystallography Open Database and relaxing it with the learned potential PET-OMat"}, "ground_state": {"method": "r²SCAN+rVV10", "program": "dft", "energy_above_hull_meV_per_atom": 0, "magnetic_order": "none"}, "notes_on_the_results": {"notes": ["Where the asymmetry is near 1, Vzz's sign and axis say little.", "The remaining notes are on the crystal's structure and ground state.", "In r²SCAN+rVV10, a gap as narrow as this crystal's is often half the real one, or less."]}, "run_times": {"this_property": ["r²SCAN+rVV10 single point with electric field gradients (12 atoms, 108 k-points): 34 s on 4 vCPUs (Intel Xeon)."]}}